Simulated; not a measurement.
{"formula": "MnIO2", "space_group": "R-3m", "property": "relaxed structure and formation energy", "method": {"name": "r²SCAN+U (U = 1.7 eV on Mn)", "program": "dft", "known_error": "On oxides and halides with a U in our tests, it missed measured formation enthalpies by 0.03 eV per atom and volumes by 1% on average. Its competing phases and elements may have used any of our builds. Put on one zero, their energies agreed within 0.13 meV per atom in nine of ten, but about one magnetic run in fifty ended in another state."}, "notes": ["A learned potential took the relaxation's first steps, and DFT finished it. No distortion of lower symmetry was looked for, except any that an order of spins or orbitals brings, so the crystal may be unstable against one.", "The values with spin–orbit coupling rest on a further run, with no atom moved and the spins started along c. All the others leave it out.", "The hull is built from a list of measured and predicted phases of these elements, in the same method. Most of those were relaxed by a learned potential and then loosely by DFT, which in a few left the potential's cell as it was.", "The energies of the metals with a U, and of O₂, F₂ and Cl₂, each have a shift that is fitted to measured formation enthalpies.", "The states at the Fermi level are averaged over about 0.1 eV.", "The formation energy is relative to Mn's fitted energy, solid I₂ and O₂'s fitted energy.", "Our list of phases has no other structure of this formula, so none was compared.", "r²SCAN+U can choose the wrong magnetic order, or give one to a crystal that really has none."], "caution": "Some of these results are doubtful; see the notes after them.", "structure": {"cell": {"a": 3.365, "c": 18.75}, "sites": [["Mn", "3a", 0, 0, 0], ["I", "3b", 0, 0, 0.5], ["O", "6c", 0, 0, 0.3868]], "relaxed_in": "r²SCAN+U (U = 1.7 eV on Mn)", "before_relaxation": {"source": "a calculated one from the Alexandria database", "space_group": "R-3m", "cell": {"a": 3.343, "c": 18.881}, "sites": [["Mn", "3a", 0, 0, 0], ["I", "3b", 0, 0, 0.5], ["O", "6c", 0, 0, 0.3883]]}}, "values": {"formation_energy_eV_per_atom": -1.058, "energy_above_hull_meV_per_atom": 319, "band_gap_eV": 0.0, "states_at_fermi_level_per_eV_per_atom": 0.27, "unenhanced_sommerfeld_coefficient_mJ_per_K2_per_mol_of_atoms": 0.63, "density_g_per_cm3": 5.79, "volume_Å3_per_atom": 15.32, "magnetic_order": "antiferromagnetic", "kind_of_order_is_decided_in_this_method": true, "net_moment_μB_per_formula_unit": 0.0, "formation_energy_with_spin_orbit_eV_per_atom": -1.06, "band_gap_with_spin_orbit_eV": 0.0, "states_at_fermi_level_with_spin_orbit_per_eV_per_atom": 0.27, "dimensions_of_bonding": 3, "is_polar": false, "nearest_neighbours_Å": {"I–O": 2.12, "Mn–O": 2.19}, "neighbours": {"Mn": "6 O at 2.19 Å [MnO₆ octahedron, angles 79 to 101°]", "I": "2 O at 2.12 Å (180° apart)", "O": "1 I at 2.12 Å and 3 Mn at 2.19 Å"}, "shortest_distances_of_other_pairs_Å": {"Mn–Mn": 3.36}, "lowest_mixture_of_other_formulas": [{"formula": "MnO2", "space_group": "P4_2/mnm", "share_of_atoms": 0.75, "formation_energy_eV_per_atom": -1.836, "structure_is_from": "the Materials Project"}, {"formula": "I2", "share_of_atoms": 0.25}], "energy_above_that_mixture_meV_per_atom": 319}, "notes_on_the_results": {"notes": ["Through its 6 O, Mn shares edges with 6 Mn. That count leaves out I.", "Occupations of the d shells' natural orbitals, out of 1 for each spin, with U = 1.7 eV on Mn: Mn, majority 1.00 × 2, 0.99, 0.92 × 2 and minority 0.11 × 2, 0.03 × 2, 0.02.", "The electrons with a U may settle in several states, and this is the lowest that a search found in this cell.", "The crystal comes out as a metal with its U, which suits insulators: a U favours moments, and an order of charges or orbitals that would open a gap can be missed."]}, "run_times": {"relaxation_and_ground_state": ["The learned potential PET-OMat, first guess at the structure, which DFT may not use (4 atoms): 8 s on 4 vCPUs (Intel Xeon).", "r²SCAN+U single point, 10 runs (spin-polarised): from 4 s (4 atoms, 196 k-points) to 24 s (4 atoms, 1,600 k-points, light settings) on 4 vCPUs, summing to 1.8 min.", "r²SCAN+U single point, 4 runs (spin-polarised): from 13 s (16 atoms, 128 k-points, light settings) to 36 s (16 atoms, 400 k-points, light settings) on 16 vCPUs (Intel Xeon), summing to 79 s.", "r²SCAN+U search for the lowest filling of the orbitals, 2 runs (spin-polarised, light settings): 5 s (4 atoms, 49 k-points) and 9 s (8 atoms, 25 k-points) on 4 vCPUs (Intel Xeon).", "r²SCAN+U relaxation (4 atoms, 722 k-points, spin-polarised, 6 steps): 33 s on 4 vCPUs (Intel Xeon).", "r²SCAN+U relaxation, 2 runs (spin-polarised, 5 steps): 21 s (8 atoms, 361 k-points) and 26 s (4 atoms, 4,000 k-points) on 16 vCPUs (Intel Xeon).", "r²SCAN+U single point with band energies (8 atoms, 2,000 k-points, bands at 208 k-points, spin-polarised): 21 s on 16 vCPUs (Intel Xeon).", "r²SCAN+U single point with density of states (8 atoms, 169 k-points, 1,352-point k-mesh for the density of states, spin-polarised): 9 s on 16 vCPUs (AMD EPYC).", "r²SCAN+U+SOC single point with density of states (8 atoms, 169 k-points, 1,352-point k-mesh for the density of states): 26 s on 16 vCPUs (Intel Xeon).", "Together these used 59 vCPU-minutes."]}}